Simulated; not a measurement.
{"formula": "Sr5V3O12Cl", "space_group": "P6_3/m", "property": "shifts of the vibrations at Γ with pressure", "method": {"name": "harmonic modes at Γ, from force constants by perturbation theory in r²SCAN, in cells with 2% less and more volume, with the shape and atoms relaxed", "program": "The DFT code, with our own scripts for the modes and their slopes", "known_error": "In our tests on 14 insulators without moments, half of 62 measured slopes, all under 10 cm⁻¹ per GPa, were met within 0.4, and nine in ten within 1.1."}, "notes": ["A Grüneisen parameter is −d ln ν/d ln V, and a slope is that times the frequency over the bulk modulus, both at zero pressure and 0 K.", "In our tests, two codes' Grüneisen parameters differed by up to 0.15 for lines above 170 cm⁻¹, and mostly by up to 0.4 for those from 90 to 150, and none under 90 was compared. For a line near 90 cm⁻¹ that pressure softens fast, they were −5.9 and −4.4.", "Polar modes are taken at their transverse frequencies.", "The remaining notes are on the crystal's structure and ground state.", "In our tests on thirteen oxides of pentavalent V, the gap in r²SCAN was from 13% narrower than the measured one to 30% wider, and more often wider."], "structure": {"cell": {"a": 10.236, "c": 7.278}, "sites": [["Sr", "4f", "1/3", "2/3", -0.0024], ["Sr", "6h", 0.2516, -0.0007, 0.25], ["V", "6h", 0.0337, 0.6267, 0.25], ["O", "6h", 0.1298, 0.5287, 0.25], ["O", "6h", 0.4884, 0.3301, 0.25], ["O", "12i", 0.0956, 0.7424, 0.0637], ["Cl", "2b", 0, 0, 0]], "relaxed_in": "r²SCAN", "starting_structure": "a measured one from the Crystallography Open Database"}, "values": {"highest_mode_slope_cm-1_per_GPa": 2.1, "highest_mode_gruneisen_parameter": 0.13, "least_gruneisen_parameter_of_modes_from_50_cm-1": 0.05, "modes": [{"frequency_cm-1": 55, "symmetry": "E1g", "allowed_in": "Raman", "gruneisen_parameter": 0.2, "slope_cm-1_per_GPa": 0.2, "kinetic_energy_and_motion": "Sr 52%, O 39%"}, {"frequency_cm-1": 59, "symmetry": "Au", "allowed_in": "infrared", "gruneisen_parameter": 6.3, "slope_cm-1_per_GPa": 6.5, "kinetic_energy_and_motion": "Cl 79%, O 16%"}, {"frequency_cm-1": 67, "symmetry": "E1u", "allowed_in": "infrared", "gruneisen_parameter": 1.9, "slope_cm-1_per_GPa": 2.2, "kinetic_energy_and_motion": "Sr 55%, O 25%"}, {"frequency_cm-1": 77, "symmetry": "E2u", "allowed_in": "neither Raman nor infrared", "gruneisen_parameter": 2.2, "slope_cm-1_per_GPa": 3.0, "kinetic_energy_and_motion": "Sr 51%, O 33%"}, {"frequency_cm-1": 78, "symmetry": "Bu", "allowed_in": "neither Raman nor infrared", "gruneisen_parameter": 7.9, "slope_cm-1_per_GPa": 10.7, "kinetic_energy_and_motion": "Sr 52%, O 29%, V 19%"}, {"frequency_cm-1": 80, "symmetry": "E2g", "allowed_in": "Raman", "gruneisen_parameter": 2.0, "slope_cm-1_per_GPa": 2.9, "kinetic_energy_and_motion": "Sr 76%, O 22%"}, {"frequency_cm-1": 87, "symmetry": "E1g", "allowed_in": "Raman", "gruneisen_parameter": 1.1, "slope_cm-1_per_GPa": 1.7, "kinetic_energy_and_motion": "Sr 70%, O 19%"}, {"frequency_cm-1": 88, "symmetry": "Ag", "allowed_in": "Raman", "gruneisen_parameter": 4.5, "slope_cm-1_per_GPa": 6.9, "kinetic_energy_and_motion": "Sr 81%"}, {"frequency_cm-1": 90, "symmetry": "Bg", "allowed_in": "neither Raman nor infrared", "gruneisen_parameter": 0.9, "slope_cm-1_per_GPa": 1.4, "kinetic_energy_and_motion": "Sr 58%, O 41%"}, {"frequency_cm-1": 91, "symmetry": "E2g", "allowed_in": "Raman", "gruneisen_parameter": 1.9, "slope_cm-1_per_GPa": 2.9, "kinetic_energy_and_motion": "Sr 79%"}, {"frequency_cm-1": 98, "symmetry": "E2u", "allowed_in": "neither Raman nor infrared", "gruneisen_parameter": 1.4, "slope_cm-1_per_GPa": 2.4, "kinetic_energy_and_motion": "Sr 73%"}, {"frequency_cm-1": 109, "symmetry": "Bg", "allowed_in": "neither Raman nor infrared", "gruneisen_parameter": 0.9, "slope_cm-1_per_GPa": 1.8, "kinetic_energy_and_motion": "Sr 58%, O 31%"}, {"frequency_cm-1": 110, "symmetry": "Bu", "allowed_in": "neither Raman nor infrared", "gruneisen_parameter": 1.7, "slope_cm-1_per_GPa": 3.2, "kinetic_energy_and_motion": "Sr 73%, O 25%"}, {"frequency_cm-1": 111, "symmetry": "E1u", "allowed_in": "infrared", "gruneisen_parameter": 4.0, "slope_cm-1_per_GPa": 7.7, "kinetic_energy_and_motion": "Sr 61%, O 27%"}, {"frequency_cm-1": 112, "symmetry": "Ag", "allowed_in": "Raman", "gruneisen_parameter": 2.3, "slope_cm-1_per_GPa": 4.5, "kinetic_energy_and_motion": "O 50%, V 27%, Sr 24%; shifts VO₄ groups"}, {"frequency_cm-1": 116, "symmetry": "Au", "allowed_in": "infrared", "gruneisen_parameter": 1.0, "slope_cm-1_per_GPa": 1.9, "kinetic_energy_and_motion": "Sr 63%, O 36%"}, {"frequency_cm-1": 126, "symmetry": "E2g", "allowed_in": "Raman", "gruneisen_parameter": 2.1, "slope_cm-1_per_GPa": 4.6, "kinetic_energy_and_motion": "O 41%, Sr 36%, V 24%; shifts VO₄ groups"}, {"frequency_cm-1": 126, "symmetry": "Au", "allowed_in": "infrared", "gruneisen_parameter": 1.4, "slope_cm-1_per_GPa": 3.0, "kinetic_energy_and_motion": "O 50%, Sr 33%, Cl 15%"}, {"frequency_cm-1": 133, "symmetry": "E2u", "allowed_in": "neither Raman nor infrared", "gruneisen_parameter": 2.2, "slope_cm-1_per_GPa": 5.0, "kinetic_energy_and_motion": "Cl 47%, Sr 34%, O 17%"}, {"frequency_cm-1": 135, "symmetry": "Bu", "allowed_in": "neither Raman nor infrared", "gruneisen_parameter": 0.4, "slope_cm-1_per_GPa": 0.9, "kinetic_energy_and_motion": "Sr 61%, O 25%"}, {"frequency_cm-1": 143, "symmetry": "E1g", "allowed_in": "Raman", "gruneisen_parameter": 0.5, "slope_cm-1_per_GPa": 1.3, "kinetic_energy_and_motion": "O 56%, Sr 42%"}, {"frequency_cm-1": 145, "symmetry": "E1u", "allowed_in": "infrared", "gruneisen_parameter": 1.6, "slope_cm-1_per_GPa": 4.0, "kinetic_energy_and_motion": "Sr 73%"}, {"frequency_cm-1": 150, "symmetry": "Ag", "allowed_in": "Raman", "gruneisen_parameter": 0.5, "slope_cm-1_per_GPa": 1.4, "kinetic_energy_and_motion": "Sr 67%, O 18%"}, {"frequency_cm-1": 158, "symmetry": "E2g", "allowed_in": "Raman", "gruneisen_parameter": 1.2, "slope_cm-1_per_GPa": 3.4, "kinetic_energy_and_motion": "O 44%, Sr 36%, V 20%"}, {"frequency_cm-1": 162, "symmetry": "Ag", "allowed_in": "Raman", "gruneisen_parameter": 0.6, "slope_cm-1_per_GPa": 1.6, "kinetic_energy_and_motion": "Sr 59%, O 22%, V 18%"}, {"frequency_cm-1": 163, "symmetry": "Bu", "allowed_in": "neither Raman nor infrared", "gruneisen_parameter": 1.0, "slope_cm-1_per_GPa": 2.8, "kinetic_energy_and_motion": "Cl 89%"}, {"frequency_cm-1": 164, "symmetry": "Bg", "allowed_in": "neither Raman nor infrared", "gruneisen_parameter": 0.5, "slope_cm-1_per_GPa": 1.4, "kinetic_energy_and_motion": "O 51%, Sr 47%"}, {"frequency_cm-1": 166, "symmetry": "E1u", "allowed_in": "infrared", "gruneisen_parameter": 2.1, "slope_cm-1_per_GPa": 6.0, "kinetic_energy_and_motion": "Cl 42%, Sr 25%, O 23%"}, {"frequency_cm-1": 167, "symmetry": "E2u", "allowed_in": "neither Raman nor infrared", "gruneisen_parameter": 1.7, "slope_cm-1_per_GPa": 5.1, "kinetic_energy_and_motion": "O 43%, V 25%, Sr 24%"}, {"frequency_cm-1": 168, "symmetry": "E2g", "allowed_in": "Raman", "gruneisen_parameter": 1.3, "slope_cm-1_per_GPa": 3.7, "kinetic_energy_and_motion": "Sr 51%, O 35%"}, {"frequency_cm-1": 175, "symmetry": "E1g", "allowed_in": "Raman", "gruneisen_parameter": 0.83, "slope_cm-1_per_GPa": 2.5, "kinetic_energy_and_motion": "O 51%, Sr 25%, V 24%"}, {"frequency_cm-1": 186, "symmetry": "E1u", "allowed_in": "infrared", "gruneisen_parameter": 1.3, "slope_cm-1_per_GPa": 4.2, "kinetic_energy_and_motion": "O 43%, V 26%, Cl 18%"}, {"frequency_cm-1": 187, "symmetry": "Bu", "allowed_in": "neither Raman nor infrared", "gruneisen_parameter": 1.11, "slope_cm-1_per_GPa": 3.6, "kinetic_energy_and_motion": "O 55%, V 40%; shifts VO₄ groups"}, {"frequency_cm-1": 193, "symmetry": "Bg", "allowed_in": "neither Raman nor infrared", "gruneisen_parameter": 1.54, "slope_cm-1_per_GPa": 5.2, "kinetic_energy_and_motion": "V 43%, O 39%, Sr 18%; shifts VO₄ groups"}, {"frequency_cm-1": 195, "symmetry": "E2u", "allowed_in": "neither Raman nor infrared", "gruneisen_parameter": 1.27, "slope_cm-1_per_GPa": 4.3, "kinetic_energy_and_motion": "O 61%, Cl 32%; turns VO₄ groups"}, {"frequency_cm-1": 195, "symmetry": "Au", "allowed_in": "infrared", "gruneisen_parameter": 1.07, "slope_cm-1_per_GPa": 3.6, "kinetic_energy_and_motion": "Sr 39%, O 38%, V 24%"}, {"frequency_cm-1": 201, "symmetry": "Bu", "allowed_in": "neither Raman nor infrared", "gruneisen_parameter": 0.59, "slope_cm-1_per_GPa": 2.1, "kinetic_energy_and_motion": "O 59%, V 20%, Sr 17%"}, {"frequency_cm-1": 202, "symmetry": "Ag", "allowed_in": "Raman", "gruneisen_parameter": 0.73, "slope_cm-1_per_GPa": 2.6, "kinetic_energy_and_motion": "Sr 56%, O 27%, V 17%"}, {"frequency_cm-1": 204, "symmetry": "Bu", "allowed_in": "neither Raman nor infrared", "gruneisen_parameter": 0.84, "slope_cm-1_per_GPa": 3.0, "kinetic_energy_and_motion": "Sr 91%"}, {"frequency_cm-1": 208, "symmetry": "E2g", "allowed_in": "Raman", "gruneisen_parameter": 0.73, "slope_cm-1_per_GPa": 2.6, "kinetic_energy_and_motion": "O 59%, V 24%, Sr 18%"}, {"frequency_cm-1": 210, "symmetry": "Ag", "allowed_in": "Raman", "gruneisen_parameter": 1.45, "slope_cm-1_per_GPa": 5.3, "kinetic_energy_and_motion": "O 83%; turns VO₄ groups"}, {"frequency_cm-1": 230, "symmetry": "E1u", "allowed_in": "infrared", "gruneisen_parameter": 0.8, "slope_cm-1_per_GPa": 3.2, "kinetic_energy_and_motion": "O 64%, Sr 15%"}, {"frequency_cm-1": 240, "symmetry": "Au", "allowed_in": "infrared", "gruneisen_parameter": 1.31, "slope_cm-1_per_GPa": 5.5, "kinetic_energy_and_motion": "O 90%; turns VO₄ groups"}, {"frequency_cm-1": 240, "symmetry": "Bg", "allowed_in": "neither Raman nor infrared", "gruneisen_parameter": 1.22, "slope_cm-1_per_GPa": 5.1, "kinetic_energy_and_motion": "O 84%, Sr 16%; turns VO₄ groups"}, {"frequency_cm-1": 242, "symmetry": "E2u", "allowed_in": "neither Raman nor infrared", "gruneisen_parameter": 1.36, "slope_cm-1_per_GPa": 5.7, "kinetic_energy_and_motion": "O 83%; turns VO₄ groups"}, {"frequency_cm-1": 243, "symmetry": "E1g", "allowed_in": "Raman", "gruneisen_parameter": 1.69, "slope_cm-1_per_GPa": 7.1, "kinetic_energy_and_motion": "O 84%; turns VO₄ groups"}, {"frequency_cm-1": 340, "symmetry": "Bg", "allowed_in": "neither Raman nor infrared", "gruneisen_parameter": 0.53, "slope_cm-1_per_GPa": 3.1, "kinetic_energy_and_motion": "O 98%; bends VO₄ groups"}, {"frequency_cm-1": 340, "symmetry": "Ag", "allowed_in": "Raman", "gruneisen_parameter": 0.29, "slope_cm-1_per_GPa": 1.8, "kinetic_energy_and_motion": "O 87%; bends VO₄ groups"}, {"frequency_cm-1": 347, "symmetry": "E2u", "allowed_in": "neither Raman nor infrared", "gruneisen_parameter": 0.4, "slope_cm-1_per_GPa": 2.4, "kinetic_energy_and_motion": "O 98%; bends VO₄ groups"}, {"frequency_cm-1": 348, "symmetry": "E1g", "allowed_in": "Raman", "gruneisen_parameter": 0.59, "slope_cm-1_per_GPa": 3.6, "kinetic_energy_and_motion": "O 98%; bends VO₄ groups"}, {"frequency_cm-1": 348, "symmetry": "E1u", "allowed_in": "infrared", "gruneisen_parameter": 0.26, "slope_cm-1_per_GPa": 1.6, "kinetic_energy_and_motion": "O 86%; bends VO₄ groups"}, {"frequency_cm-1": 357, "symmetry": "Bu", "allowed_in": "neither Raman nor infrared", "gruneisen_parameter": 0.32, "slope_cm-1_per_GPa": 2.0, "kinetic_energy_and_motion": "O 81%, V 19%; bends VO₄ groups"}, {"frequency_cm-1": 359, "symmetry": "E2g", "allowed_in": "Raman", "gruneisen_parameter": 0.45, "slope_cm-1_per_GPa": 2.8, "kinetic_energy_and_motion": "O 96%; bends VO₄ groups"}, {"frequency_cm-1": 364, "symmetry": "Au", "allowed_in": "infrared", "gruneisen_parameter": 0.29, "slope_cm-1_per_GPa": 1.9, "kinetic_energy_and_motion": "O 79%, V 20%; bends VO₄ groups"}, {"frequency_cm-1": 366, "symmetry": "E2u", "allowed_in": "neither Raman nor infrared", "gruneisen_parameter": 0.25, "slope_cm-1_per_GPa": 1.6, "kinetic_energy_and_motion": "O 83%, V 16%; bends VO₄ groups"}, {"frequency_cm-1": 390, "symmetry": "E2g", "allowed_in": "Raman", "gruneisen_parameter": 0.25, "slope_cm-1_per_GPa": 1.7, "kinetic_energy_and_motion": "O 76%, V 22%; bends VO₄ groups"}, {"frequency_cm-1": 390, "symmetry": "E1u", "allowed_in": "infrared", "gruneisen_parameter": 0.36, "slope_cm-1_per_GPa": 2.4, "kinetic_energy_and_motion": "O 87%; bends VO₄ groups"}, {"frequency_cm-1": 393, "symmetry": "E1g", "allowed_in": "Raman", "gruneisen_parameter": 0.23, "slope_cm-1_per_GPa": 1.6, "kinetic_energy_and_motion": "O 85%; bends VO₄ groups"}, {"frequency_cm-1": 397, "symmetry": "Au", "allowed_in": "infrared", "gruneisen_parameter": 0.52, "slope_cm-1_per_GPa": 3.6, "kinetic_energy_and_motion": "O 100%; bends VO₄ groups"}, {"frequency_cm-1": 398, "symmetry": "Ag", "allowed_in": "Raman", "gruneisen_parameter": 0.39, "slope_cm-1_per_GPa": 2.7, "kinetic_energy_and_motion": "O 83%, V 15%; bends VO₄ groups"}, {"frequency_cm-1": 407, "symmetry": "Bg", "allowed_in": "neither Raman nor infrared", "gruneisen_parameter": 0.25, "slope_cm-1_per_GPa": 1.8, "kinetic_energy_and_motion": "O 90%; bends VO₄ groups"}, {"frequency_cm-1": 407, "symmetry": "E1u", "allowed_in": "infrared", "gruneisen_parameter": 0.26, "slope_cm-1_per_GPa": 1.8, "kinetic_energy_and_motion": "O 80%, V 19%; bends VO₄ groups"}, {"frequency_cm-1": 411, "symmetry": "Bu", "allowed_in": "neither Raman nor infrared", "gruneisen_parameter": 0.39, "slope_cm-1_per_GPa": 2.8, "kinetic_energy_and_motion": "O 93%; bends VO₄ groups"}, {"frequency_cm-1": 425, "symmetry": "Bu", "allowed_in": "neither Raman nor infrared", "gruneisen_parameter": 0.32, "slope_cm-1_per_GPa": 2.4, "kinetic_energy_and_motion": "O 81%, V 19%; bends VO₄ groups"}, {"frequency_cm-1": 436, "symmetry": "E2g", "allowed_in": "Raman", "gruneisen_parameter": 0.17, "slope_cm-1_per_GPa": 1.3, "kinetic_energy_and_motion": "O 86%; bends VO₄ groups"}, {"frequency_cm-1": 440, "symmetry": "Ag", "allowed_in": "Raman", "gruneisen_parameter": 0.28, "slope_cm-1_per_GPa": 2.1, "kinetic_energy_and_motion": "O 84%; bends VO₄ groups"}, {"frequency_cm-1": 805, "symmetry": "E1u", "allowed_in": "infrared", "gruneisen_parameter": 0.2, "slope_cm-1_per_GPa": 2.9, "kinetic_energy_and_motion": "O 65%, V 35%; stretches V–O antisymmetrically"}, {"frequency_cm-1": 808, "symmetry": "E2g", "allowed_in": "Raman", "gruneisen_parameter": 0.48, "slope_cm-1_per_GPa": 6.7, "kinetic_energy_and_motion": "O 67%, V 33%; stretches V–O antisymmetrically"}, {"frequency_cm-1": 817, "symmetry": "Bu", "allowed_in": "neither Raman nor infrared", "gruneisen_parameter": 0.47, "slope_cm-1_per_GPa": 6.7, "kinetic_energy_and_motion": "O 73%, V 27%; stretches V–O antisymmetrically"}, {"frequency_cm-1": 818, "symmetry": "Ag", "allowed_in": "Raman", "gruneisen_parameter": 0.5, "slope_cm-1_per_GPa": 7.1, "kinetic_energy_and_motion": "O 71%, V 29%; stretches V–O antisymmetrically"}, {"frequency_cm-1": 825, "symmetry": "Au", "allowed_in": "infrared", "gruneisen_parameter": 0.47, "slope_cm-1_per_GPa": 6.8, "kinetic_energy_and_motion": "O 68%, V 32%; stretches V–O antisymmetrically"}, {"frequency_cm-1": 834, "symmetry": "E2g", "allowed_in": "Raman", "gruneisen_parameter": 0.26, "slope_cm-1_per_GPa": 3.8, "kinetic_energy_and_motion": "O 70%, V 29%; stretches V–O antisymmetrically"}, {"frequency_cm-1": 836, "symmetry": "E1g", "allowed_in": "Raman", "gruneisen_parameter": 0.46, "slope_cm-1_per_GPa": 6.8, "kinetic_energy_and_motion": "O 67%, V 33%; stretches V–O antisymmetrically"}, {"frequency_cm-1": 839, "symmetry": "E2u", "allowed_in": "neither Raman nor infrared", "gruneisen_parameter": 0.48, "slope_cm-1_per_GPa": 7.0, "kinetic_energy_and_motion": "O 68%, V 32%; stretches V–O antisymmetrically"}, {"frequency_cm-1": 854, "symmetry": "Ag", "allowed_in": "Raman", "gruneisen_parameter": 0.05, "slope_cm-1_per_GPa": 0.7, "kinetic_energy_and_motion": "O 72%, V 28%; stretches V–O antisymmetrically"}, {"frequency_cm-1": 857, "symmetry": "E1u", "allowed_in": "infrared", "gruneisen_parameter": 0.36, "slope_cm-1_per_GPa": 5.3, "kinetic_energy_and_motion": "O 88%; stretches V–O"}, {"frequency_cm-1": 858, "symmetry": "Bg", "allowed_in": "neither Raman nor infrared", "gruneisen_parameter": 0.48, "slope_cm-1_per_GPa": 7.2, "kinetic_energy_and_motion": "O 67%, V 33%; stretches V–O antisymmetrically"}, {"frequency_cm-1": 871, "symmetry": "Bu", "allowed_in": "neither Raman nor infrared", "gruneisen_parameter": 0.37, "slope_cm-1_per_GPa": 5.6, "kinetic_energy_and_motion": "O 95%; stretches V–O"}, {"frequency_cm-1": 874, "symmetry": "E2g", "allowed_in": "Raman", "gruneisen_parameter": 0.43, "slope_cm-1_per_GPa": 6.6, "kinetic_energy_and_motion": "O 94%; stretches V–O"}, {"frequency_cm-1": 874, "symmetry": "Ag", "allowed_in": "Raman", "gruneisen_parameter": 0.43, "slope_cm-1_per_GPa": 6.5, "kinetic_energy_and_motion": "O 90%; stretches V–O"}, {"frequency_cm-1": 878, "symmetry": "E1u", "allowed_in": "infrared", "gruneisen_parameter": 0.46, "slope_cm-1_per_GPa": 7.0, "kinetic_energy_and_motion": "O 79%, V 21%; stretches V–O"}, {"frequency_cm-1": 912, "symmetry": "Bu", "allowed_in": "neither Raman nor infrared", "gruneisen_parameter": 0.13, "slope_cm-1_per_GPa": 2.1, "kinetic_energy_and_motion": "O 67%, V 33%; stretches V–O antisymmetrically"}], "bulk_modulus_GPa": 57, "percent_change_of_axes_for_1_percent_of_volume": {"a": 0.49, "c": 0.01}}, "ground_state": {"method": "r²SCAN", "program": "dft", "energy_above_hull_meV_per_atom": 0, "magnetic_order": "none"}, "notes_on_the_results": {"notes": ["A separate calculation of its harmonic spectrum, by frozen waves, found no imaginary mode at its own wavevectors."]}, "run_times": {"this_property": ["r²SCAN relaxation in a fixed cell, 7 runs (42 atoms, 80 k-points): from 16 s (1 step) to 51 s (6 steps) on 16 vCPUs (AMD EPYC), summing to 4.1 min.", "r²SCAN DFPT Γ-point phonons with their ground state, 3 runs (42 atoms, 36 k-points): 3.8 to 4.0 min each on 16 vCPUs (Intel Xeon), summing to 12 min.", "Together these used 4.2 vCPU-hours."]}}